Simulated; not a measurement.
{"formula": "MgPd3", "space_group": "I4/mmm", "property": "relaxed structure and formation energy", "method": {"name": "r²SCAN", "program": "dft", "known_error": "On alloys and other crystals with few anions or none in our tests, it missed measured formation enthalpies by 0.05 eV per atom and volumes by 1.5% on average. Its competing phases and elements may have used any of our builds. Put on one zero, their energies agreed within 0.13 meV per atom in nine of ten, but about one magnetic run in fifty ended in another state."}, "notes": ["A learned potential took the relaxation's first steps, and DFT finished it. No distortion of lower symmetry was looked for, except any that an order of spins or orbitals brings, so the crystal may be unstable against one.", "The hull is built from a list of measured and predicted phases of these elements, in the same method. Most of those were relaxed by a learned potential and then loosely by DFT, which in a few left the potential's cell as it was.", "In our tests the cohesive energies of 22 transition metals missed by 0.4 eV per atom on average, and a compound carries its elements' errors in proportion.", "The states at the Fermi level are averaged over about 0.1 eV.", "A label such as Pd1 counts that element's sites, in the structure's order.", "A crystal with this formula and space group has been made, but this one began from another, predicted structure, and needn't have the same arrangement of atoms.", "The formation energy is relative to hcp Mg and fcc Pd (ferromagnetic in r²SCAN, unlike the real metal; the moments lower that metal by about 10 meV per Pd atom).", "The relaxed crystal is itself among the listed phases, one from the Materials Project."], "values": {"formation_energy_eV_per_atom": -0.461, "energy_above_hull_meV_per_atom": 9, "cohesive_energy_eV_per_atom": 3.96, "band_gap_eV": 0.0, "states_at_fermi_level_per_eV_per_atom": 0.49, "unenhanced_sommerfeld_coefficient_mJ_per_K2_per_mol_of_atoms": 1.15, "density_g_per_cm3": 9.36, "volume_Å3_per_atom": 15.24, "magnetic_order": "none", "dimensions_of_bonding": 3, "is_polar": false, "nearest_neighbours_Å": {"Mg–Pd": 2.77, "Pd–Pd": 2.77}, "neighbours": {"Mg": "12 Pd (8 at 2.77 and 4 at 2.80 Å) [cuboctahedron]", "Pd1": "8 Pd at 2.77 Å and 4 Mg at 2.80 Å [cuboctahedron]", "Pd2": "4 Mg at 2.77 Å and 8 Pd (4 at 2.77 and 4 at 2.80 Å) [cuboctahedron]"}, "shortest_distances_of_other_pairs_Å": {"Mg–Mg": 3.96}, "lowest_mixture_of_other_formulas": [{"formula": "MgPd4", "space_group": "I4/m", "share_of_atoms": 0.625, "formation_energy_eV_per_atom": -0.387, "structure_is_from": "Alexandria"}, {"formula": "MgPd2", "space_group": "Pnma", "share_of_atoms": 0.375, "formation_energy_eV_per_atom": -0.587, "structure_is_from": "the Materials Project"}], "energy_above_that_mixture_meV_per_atom": 1}, "structure": {"cell": {"a": 3.963, "c": 7.764}, "sites": [["Mg", "2a", 0, 0, 0], ["Pd", "2b", 0, 0, 0.5], ["Pd", "4d", 0, 0.5, 0.25]], "relaxed_in": "r²SCAN", "before_relaxation": {"source": "a calculated one from the Alexandria database", "space_group": "I4/mmm", "cell": {"a": 4, "c": 7.841}, "sites": [["Mg", "2a", 0, 0, 0], ["Pd", "2b", 0, 0, 0.5], ["Pd", "4d", 0, 0.5, 0.25]]}}, "notes_on_the_results": {"notes": ["The crystal lies 9 meV per atom above another structure of this formula, one from the Materials Project in space group I4/mmm too but with its atoms arranged differently. That structure has a formation energy of −0.471 eV per atom and 15.2 Å³ per atom, and is listed with 8 atoms in its primitive cell. On its own mesh of k-points, that structure's gap is zero in r²SCAN.", "No lower state came from starting with parallel spins."]}, "run_times": {"relaxation_and_ground_state": ["The learned potential PET-MAD, first guess at the structure, which DFT may not use (4 atoms): 13 s on 4 vCPUs (AMD EPYC).", "r²SCAN single point, 4 runs (4 atoms): from 5 s (128 k-points, spin-polarised) to 8 s (600 k-points, spin-polarised, light settings) on 4 vCPUs (AMD EPYC), summing to 23 s.", "r²SCAN relaxation (4 atoms, 600 k-points, 6 steps): 9 s on 4 vCPUs (AMD EPYC).", "r²SCAN relaxation (4 atoms, 3,456 k-points, 5 steps): 8 s on 16 vCPUs (AMD EPYC).", "r²SCAN single point with band energies (4 atoms, 800 k-points, bands at 301 k-points): 19 s on 4 vCPUs (Intel Xeon).", "Together these used 6.4 vCPU-minutes."]}}